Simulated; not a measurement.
{"formula": "Ce4Rh4Si3", "space_group": "C2/c", "property": "Bader charges", "method": {"name": "r²SCAN, with Bader's analysis of the density", "program": "our DFT code", "known_error": "In our tests on over 100 crystals, our DFT code's and VASP's mean charges of an element differed by 0.01 e in the median, and by about 0.3 e at most, in perchlorates, where our DFT code's match a calculation with all the electrons."}, "notes": ["Sites are numbered by element in the order of the structure's list, and are given only where an element's atoms differ by 0.05 e or more.", "A Bader charge is not an oxidation state: in a salt it's usually smaller, and in an alloy it also counts how the atoms share the space.", "Our own script averages the atoms' charges, and gives any maximum of the density on a bond between two like atoms of a non-metal or metalloid to those atoms.", "Electrons between the atoms, as in an electride, count as an atom's unless the density has a maximum there.", "The remaining notes are on the crystal's structure and ground state.", "r²SCAN leaves the 4f electron of trivalent Ce at the Fermi level, which can make an insulator a metal. A partly filled 4f shell has several states in r²SCAN, and a calculation can end in one that is up to 0.1 eV per atom above the lowest.", "r²SCAN can give a metal moments that are too large, or that the real one lacks, and can choose the wrong order."], "caution": "The crystal's structure or ground state is in some doubt; see the notes after the results.", "structure": {"cell": {"a": 20.477, "b": 5.753, "c": 7.945, "beta": 111.32}, "sites": [["Ce", "8f", 0.0652, 0.1453, 0.1698], ["Ce", "8f", 0.1707, 0.387, 0.903], ["Rh", "8f", 0.0621, 0.3628, 0.5213], ["Rh", "8f", 0.2178, 0.145, 0.3208], ["Si", "4e", 0, 0.6337, 0.25], ["Si", "8f", 0.1741, 0.1208, 0.5678]], "relaxed_in": "r²SCAN", "starting_structure": "a calculated one from the Materials Project"}, "values": {"mean_charges_e": {"Ce": 1.37, "Rh": -1.16, "Si": -0.29}, "charges_of_unlike_sites_e": {"Ce1": 1.32, "Ce2": 1.43, "Si1": -0.51, "Si2": -0.18}, "mean_basin_volumes_Å3": {"Ce": 20.1, "Rh": 21.1, "Si": 17.7}}, "ground_state": {"method": "r²SCAN", "program": "our DFT code", "energy_above_hull_meV_per_atom": 0, "magnetic_order": "ferromagnetic", "kind_of_order_is_decided_in_this_method": false}, "notes_on_the_results": {"notes": ["The remaining notes are on the crystal's structure and ground state.", "The magnetic order is undecided, since the lowest states are too close to rank with confidence."]}, "run_times": {"this_property": ["Our DFT code, r²SCAN single point with Bader charges (22 atoms, 240 k-points, spin-polarised): 10 min on 16 vCPUs (AMD EPYC)."]}}